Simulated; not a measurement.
{"formula": "YPdPb", "space_group": "P-62m", "property": "Bader charges", "method": {"name": "r²SCAN, with Bader's analysis of the density", "program": "our DFT code", "known_error": "In our tests on over 100 crystals, our DFT code's and VASP's mean charges of an element differed by 0.01 e in the median, and by about 0.3 e at most, in perchlorates, where our DFT code's match a calculation with all the electrons."}, "notes": ["Sites are numbered by element in the order of the structure's list, and are given only where an element's atoms differ by 0.05 e or more.", "A Bader charge is not an oxidation state: in a salt it's usually smaller, and in an alloy it also counts how the atoms share the space.", "Our own script averages the atoms' charges, and gives any maximum of the density on a bond between two like atoms of a non-metal or metalloid to those atoms.", "Electrons between the atoms, as in an electride, count as an atom's unless the density has a maximum there.", "The values leave out spin–orbit coupling."], "structure": {"cell": {"a": 7.817, "c": 3.851}, "sites": [["Y", "3f", 0.3974, 0, 0], ["Pd", "1a", 0, 0, 0], ["Pd", "2d", "1/3", "2/3", 0.5], ["Pb", "3g", 0.7313, 0, 0.5]], "relaxed_in": "r²SCAN", "starting_structure": "a calculated one from the Materials Project"}, "values": {"mean_charges_e": {"Y": 1.69, "Pd": -1.21, "Pb": -0.48}, "charges_of_unlike_sites_e": {"Pd1": -0.86, "Pd2": -1.38}, "mean_basin_volumes_Å3": {"Y": 16.2, "Pd": 24.4, "Pb": 27.3}}, "ground_state": {"method": "r²SCAN", "program": "our DFT code", "energy_above_hull_meV_per_atom": 0, "magnetic_order": "none"}, "run_times": {"this_property": ["Our DFT code, r²SCAN single point with Bader charges (9 atoms, 637 k-points): 32 s on 4 vCPUs (AMD EPYC)."]}}